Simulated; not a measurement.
{"formula": "Sc4Ag3", "space_group": "I4/mmm", "property": "Bader charges", "method": {"name": "r²SCAN, with Bader's analysis of an all-electron density by linearised augmented plane waves (LAPW), on the structure that was relaxed by PAW", "program": "The DFT code, after a first analysis in the DFT code", "known_error": "LAPW is used since a first analysis by PAW showed a very flat density between the atoms. There a small change of the density can create, remove or multiply the electrons outside the atoms, and the DFT code warns that even a small error or strain can change an atom's charge by over 1 e. We give no figure for LAPW's own error, and these values are for one functional, one volume and one k-mesh, and for its default basis. A larger basis can still change or remove a faint maximum."}, "notes": ["Sites are numbered by element in the order of the structure's list, and are given only where an element's atoms differ by 0.05 e or more.", "A Bader charge is not an oxidation state: in a salt it's usually smaller, and in an alloy it also counts how the atoms share the space.", "Our own script averages the atoms' charges, and gives any maximum of the density on a bond between two like atoms of a non-metal or metalloid to those atoms.", "Electrons between the atoms, as in an electride, count as an atom's unless the density has a maximum there.", "The remaining notes are on the crystal's structure and ground state.", "r²SCAN can give a metal moments that are too large, or that the real one lacks, and can choose the wrong order."], "caution": "The crystal's structure or ground state is in some doubt; see the notes after the results.", "structure": {"cell": {"a": 3.487, "c": 23.963}, "sites": [["Sc", "4e", 0, 0, 0.1566], ["Sc", "4e", 0, 0, 0.4301], ["Ag", "2a", 0, 0, 0], ["Ag", "4e", 0, 0, 0.2825]], "relaxed_in": "r²SCAN", "starting_structure": "a calculated one from the Alexandria database"}, "values": {"mean_charges_e": {"Sc": 1.12, "Ag": -1.37}, "charges_of_unlike_sites_e": {"Sc1": 1.17, "Sc2": 1.07, "Ag1": -1.85, "Ag2": -1.13}, "mean_basin_volumes_Å3": {"Sc": 15.4, "Ag": 27.0}, "electrons_outside_the_atoms_per_formula_unit": 0.36}, "ground_state": {"method": "r²SCAN", "program": "dft", "energy_above_hull_meV_per_atom": 47, "magnetic_order": "ferromagnetic", "kind_of_order_is_decided_in_this_method": false}, "notes_on_the_results": {"notes": ["The density has maxima away from the nuclei, whose 0.36 electrons per formula unit belong to no atom.", "Those maxima are faint: on the way to a nearby nucleus the density falls by at most 0.35%. The charges of a formula unit's atoms add up to the electrons outside the atoms, and so depend on them too.", "No other run in this record confirms LAPW's figures.", "The LAPW run was spin-polarised, and its cell of 7 atoms ended with an absolute magnetisation of 3.21 μB, for the first analysis's 3.21.", "The basins leave out 2% of the cell, where the density is under 0.001 electrons per bohr³ or belongs to no atom.", "The remaining notes are on the crystal's structure and ground state.", "The magnetic order is undecided, since the lowest states are too close to rank with confidence."]}, "run_times": {"this_property": ["r²SCAN single point with Bader charges (7 atoms, 784 k-points, spin-polarised): 85 s on 4 vCPUs (AMD EPYC).", "r²SCAN all-electron LAPW single point with Bader charges (7 atoms, 784 k-points, spin-polarised): 3.1 min on 4 vCPUs (Intel Xeon).", "Together these used 18 vCPU-minutes."]}}